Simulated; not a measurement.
{"formula": "Ca2YMg6", "space_group": "P6/mmm", "property": "relaxed structure and formation energy", "method": {"name": "r²SCAN", "program": "dft", "known_error": "On alloys and other crystals with few anions or none in our tests, it missed measured formation enthalpies by 0.05 eV per atom and volumes by 1.5% on average. Its competing phases and elements may have used any of our builds. Put on one zero, their energies agreed within 0.13 meV per atom in nine of ten, but about one magnetic run in fifty ended in another state."}, "notes": ["A learned potential took the relaxation's first steps, and DFT finished it. No distortion of lower symmetry was looked for, except any that an order of spins or orbitals brings, so the crystal may be unstable against one.", "The hull is built from a list of measured and predicted phases of these elements, in the same method. Most of those were relaxed by a learned potential and then loosely by DFT, which in a few left the potential's cell as it was.", "In our tests the cohesive energies of 22 transition metals missed by 0.4 eV per atom on average, and a compound carries its elements' errors in proportion.", "The states at the Fermi level are averaged over about 0.1 eV.", "The formation energy is relative to fcc Ca, hcp Y (ferromagnetic in r²SCAN, unlike the real metal; the moments lower that metal by about 40 meV per Y atom) and hcp Mg.", "Our list of phases has no other structure of this formula, so none was compared."], "values": {"formation_energy_eV_per_atom": -0.044, "energy_above_hull_meV_per_atom": 80, "cohesive_energy_eV_per_atom": 2.1, "band_gap_eV": 0.0, "states_at_fermi_level_per_eV_per_atom": 0.78, "unenhanced_sommerfeld_coefficient_mJ_per_K2_per_mol_of_atoms": 1.85, "density_g_per_cm3": 2.07, "volume_Å3_per_atom": 28.03, "magnetic_order": "none", "dimensions_of_bonding": 3, "is_polar": false, "nearest_neighbours_Å": {"Mg–Mg": 3.01, "Y–Mg": 3.48, "Ca–Ca": 3.49}, "neighbours": {"Ca": "2 Ca at 3.49 Å and 12 Mg at 3.52 Å", "Y": "12 Mg at 3.48 Å and 2 Y at 3.49 Å", "Mg": "5 Mg (2 at 3.01, 1 at 3.11 and 2 at 3.49 Å), 2 Y at 3.48 Å and 4 Ca at 3.52 Å"}, "lowest_mixture_of_other_formulas": [{"formula": "CaMg2", "space_group": "P6_3/mmc", "share_of_atoms": 0.667, "formation_energy_eV_per_atom": -0.131, "structure_is_from": "the Materials Project"}, {"formula": "YMg2", "space_group": "P6_3/mmc", "share_of_atoms": 0.333, "formation_energy_eV_per_atom": -0.108, "structure_is_from": "the Materials Project"}], "energy_above_that_mixture_meV_per_atom": 80}, "structure": {"cell": {"a": 9.13, "c": 3.494}, "sites": [["Ca", "2c", "1/3", "2/3", 0], ["Y", "1a", 0, 0, 0], ["Mg", "6k", 0.3296, 0, 0.5]], "relaxed_in": "r²SCAN", "before_relaxation": {"source": "a calculated one from the Alexandria database", "space_group": "P6/mmm", "cell": {"a": 9.125, "c": 3.502}, "sites": [["Ca", "2c", "1/3", "2/3", 0], ["Y", "1a", 0, 0, 0], ["Mg", "6k", 0.329, 0, 0.5]]}}, "notes_on_the_results": {"notes": ["No lower state came from starting with parallel or opposed spins. The first, coarse run had moments, which died in the relaxation."]}, "run_times": {"relaxation_and_ground_state": ["The learned potential PET-MAD, first guess at the structure, which DFT may not use (9 atoms): 13 s on 4 vCPUs (AMD EPYC).", "r²SCAN single point, 7 runs: from 9 s (9 atoms, 160 k-points, light settings) to 18 s (18 atoms, 80 k-points, spin-polarised, light settings) on 4 vCPUs (AMD EPYC), summing to 1.9 min.", "r²SCAN single point, 4 runs (18 atoms, 80 k-points, spin-polarised, light settings): 7 to 18 s each on 16 vCPUs (AMD EPYC), summing to 51 s.", "r²SCAN relaxation, 2 runs (9 atoms, 176 k-points, spin-polarised, 4 steps): 10 to 13 s each on 16 vCPUs (AMD EPYC).", "r²SCAN single point with band energies (9 atoms, 275 k-points, bands at 118 k-points): 8 s on 16 vCPUs (AMD EPYC).", "Together these used 30 vCPU-minutes."]}}